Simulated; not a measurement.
{"formula": "NbNiGe", "space_group": "I4/mmm", "property": "relaxed structure and formation energy", "method": {"name": "r²SCAN", "program": "dft", "known_error": "On magnetic metals in our tests, it missed measured formation enthalpies by 0.08 eV per atom and volumes by 2% on average. Its competing phases and elements may have used any of our builds. Put on one zero, their energies agreed within 0.13 meV per atom in nine of ten, but about one magnetic run in fifty ended in another state."}, "notes": ["A learned potential took the relaxation's first steps, and DFT finished it. No distortion of lower symmetry was looked for, except any that an order of spins or orbitals brings, so the crystal may be unstable against one.", "The hull is built from a list of measured and predicted phases of these elements, in the same method. Most of those were relaxed by a learned potential and then loosely by DFT, which in a few left the potential's cell as it was.", "In our tests the cohesive energies of 22 transition metals missed by 0.4 eV per atom on average, and a compound carries its elements' errors in proportion.", "The states at the Fermi level are averaged over about 0.1 eV.", "The formation energy is relative to bcc Nb, ferromagnetic fcc Ni and diamond Ge.", "r²SCAN can give a metal moments that are too large, or that the real one lacks, and can choose the wrong order."], "values": {"formation_energy_eV_per_atom": -0.488, "energy_above_hull_meV_per_atom": 41, "cohesive_energy_eV_per_atom": 5.48, "band_gap_eV": 0.0, "states_at_fermi_level_per_eV_per_atom": 0.32, "unenhanced_sommerfeld_coefficient_mJ_per_K2_per_mol_of_atoms": 0.76, "density_g_per_cm3": 8.7, "volume_Å3_per_atom": 14.27, "magnetic_order": "antiferromagnetic", "kind_of_order_is_decided_in_this_method": true, "net_moment_μB_per_formula_unit": 0.0, "dimensions_of_bonding": 3, "is_polar": false, "nearest_neighbours_Å": {"Ni–Ge": 2.41, "Nb–Ge": 2.65}, "neighbours": {"Nb": "5 Ge (4 at 2.65 and 1 at 2.66 Å), 4 Ni at 2.88 Å and 4 Nb at 3.26 Å", "Ni": "4 Ge at 2.41 Å, 4 Ni at 2.57 Å and 4 Nb at 2.88 Å [cuboctahedron]", "Ge": "4 Ni at 2.41 Å and 5 Nb (4 at 2.65 and 1 at 2.66 Å)"}, "shortest_distances_of_other_pairs_Å": {"Ge–Ge": 3.16}, "lowest_mixture_of_other_formulas": [{"formula": "Nb6Ni16Ge7", "space_group": "Fm-3m", "share_of_atoms": 0.46, "formation_energy_eV_per_atom": -0.384, "structure_is_from": "the Materials Project"}, {"formula": "Nb5Ge3", "space_group": "I4/mcm", "share_of_atoms": 0.381, "formation_energy_eV_per_atom": -0.555, "structure_is_from": "Alexandria"}, {"formula": "NiGe", "space_group": "Pnma", "share_of_atoms": 0.159, "formation_energy_eV_per_atom": -0.263, "structure_is_from": "the Materials Project"}], "energy_above_that_mixture_meV_per_atom": -58}, "structure": {"cell": {"a": 3.633, "c": 12.97}, "sites": [["Nb", "4e", 0, 0, 0.1727], ["Ni", "4c", 0, 0.5, 0], ["Ge", "4e", 0, 0, 0.378]], "relaxed_in": "r²SCAN", "before_relaxation": {"source": "a calculated one from the Alexandria database", "space_group": "I4/mmm", "cell": {"a": 3.663, "c": 13.074}, "sites": [["Nb", "4e", 0, 0, 0.1728], ["Ni", "4c", 0, 0.5, 0], ["Ge", "4e", 0, 0, 0.3775]]}}, "notes_on_the_results": {"notes": ["The crystal lies 41 meV per atom above another structure of this formula, one from the Materials Project in space group Pnma. That structure has a formation energy of −0.529 eV per atom and 14.1 Å³ per atom, and is listed with 12 atoms in its primitive cell. On its own mesh of k-points, that structure's gap is zero in r²SCAN. The Materials Project or the COD lists a sample in that space group."]}, "run_times": {"relaxation_and_ground_state": ["The learned potential PET-OMat, first guess at the structure, which DFT may not use (6 atoms): 7 s on 4 vCPUs (AMD EPYC).", "r²SCAN single point, 9 runs: from 5 s (6 atoms, 400 k-points, light settings) to 24 s (6 atoms, 1,024 k-points, spin-polarised) on 4 vCPUs (Intel Xeon), summing to 2.3 min.", "r²SCAN single point (12 atoms, 512 k-points, spin-polarised): 11 s on 16 vCPUs (Intel Xeon).", "r²SCAN relaxation (6 atoms, 400 k-points, spin-polarised, 6 steps): 17 s on 4 vCPUs (Intel Xeon).", "r²SCAN single point, 2 runs (spin-polarised, light settings): 48 s (6 atoms, 400 k-points) and 62 s (12 atoms, 196 k-points) on 4 vCPUs (Intel Xeon).", "r²SCAN single point with band energies (12 atoms, 512 k-points, bands at 141 k-points, spin-polarised): 27 s on 16 vCPUs (Intel Xeon).", "Together these used 28 vCPU-minutes."]}}